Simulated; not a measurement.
{"series": "F, at the vacancy that N104 leaves in a stack of Si₃N₄ on the polar faces of Al₀.₂₅Ga₀.₇₅N, and in stacks of the same bonding, by the channel's share of Al", "what_changes": "the channel's share of Al", "about": "These values are gathered from the members' own records, and the series may have further members that aren't given here. A pair of members is compared in the methods that have both. The methods disagree on it if two put it in opposite orders, each by more than any stated margin, and it's otherwise too close to tell if one is within that margin. Signs are counted likewise. A percentage is null where the mean size is within the margin. Agreement between methods doesn't show that they're right.", "quantities": [{"quantity": "the binding energy against the free atoms or radicals, in eV, with the Fermi level at mid-gap in the material that each member names", "methods_and_checks": [{"for": ["0%: a vacancy of N, with GaN"], "about": "Plane-wave PAW DFT, with waves that fade out about a cutoff of 510 eV and end at 561, the one k-point (¼, ¼, ¼) and 0.01 eV of Gaussian smearing. The meta-GGA r²SCAN and the screened hybrid HSE06 each relaxed all the atoms, at a fixed lattice. The learned potential PET-MAD proposed the forms. Each defect is in its lowest held charge, and a group such as OH is whole unless a note says otherwise. A layer's band edges are calculated apart, in the same functional on a k-mesh, and lined up by the potential at its inner atoms. They are the bulk material's, and lack a thin layer's confinement, though a monolayer's are those of the lone sheet. A crystal's have r²SCAN's shift from spin–orbit coupling, which nothing else has, and a glass's lie in the tails of its bands. Against 10 measured activation energies of H₂'s reaction with dangling bonds and of the H's loss, with zero-point terms, HSE06 was 0.35 eV off on average (16% of their size). That missed our marks, but beat predicting no change between like cases. The others' mean misses were: HISS 0.36 eV (17%), r²SCAN 0.39 eV (18%). At the Si and Ge of a channel, its barriers counted from H₂ in the gas were on average 0.33 eV too low (21%), and its energies to free an H atom 0.48 eV too high (18%). Some of the measured barriers count from H₂ dissolved in the oxide, which could move that first error by 0.1 eV (6%) either way. Those are all in Si, SiGe, SiC or SiO₂, and no other material's, passivant's or step's energy was checked. r²SCAN's anharmonic X–H stretches were on average 2.6% from 12 measured ones, some of them on free surfaces. That failed our check, as it did no better between like cases than predicting no change. Against 10 measured levels of dangling bonds at Si and SiC under SiO₂, HSE06 was 0.58 eV off on average (28% of the gap). That failed our check, as it did no better between like cases than predicting no change. On Si its +1/0 levels were on average 0.31 eV too low (28%), and its 0/−1 levels 0.13 eV too high (12%). On SiC those of a C adatom over a second-layer C, which may not be the measured centre, were 2.01 eV too high (62%). On the hollow site, which was tried afterwards, its +1/0 level was 0.43 eV too low (13%), and its 0/−1 level 0.92 eV too high (28%). Against 46 measured levels of main-group defects in bulk crystals, placed in the middle of such stacks' channels, HSE06 gave a value for 43, and was 0.13 eV off on average (7% of the gap). That missed our marks, but beat predicting no change between like cases. Against 24 measured levels of transition metals placed likewise, HSE06 was 0.18 eV off on average (13% of the gap). That passed our check. Against 9 measured levels in insulators, which are less surely assigned, HSE06 gave a value for 7, and was 0.54 eV off on average (8% of the insulator's calculated gap), mostly too low. That missed our marks, but beat predicting no change between like cases. Against 36 measured valence offsets at insulators, HSE06 was 0.73 eV off on average (36% of their size), mostly too low. That missed our marks, but beat predicting no change between like cases. HSE06's isotropic hyperfine couplings were a median of 22% from 9 measured ones. That missed our marks, but beat predicting no change between like cases. For Si₃N₄ on the polar faces of GaN, the HSE06 barrier for holes from amorphous Si₃N₄ into GaN, at its (0001) face, is 0.10 eV (23%) over the median of 4 laboratories' measurements, which span 1.6 eV. For Si₃N₄ on the polar faces of GaN, the HSE06 barrier for holes from GaN into amorphous Si₃N₄, at its (000-1) face, is 0.51 eV (11% of the latter layer's calculated gap) under the median of 2 laboratories' measurements. At the nitride's K centre (a dangling bond on Si with three N behind it), HSE06 had the neutral's spin on that Si, as measured, at 6 of 6 sites, and the measured negative U at 2 of 6 sites (with no value at 1). The mean of its two levels was 1.22 eV too low (27% of the gap). This is no independent check. "}, {"for": ["25%: a vacancy of N, with Al₀.₂₅Ga₀.₇₅N"], "about": "Plane-wave PAW DFT, with waves that fade out about a cutoff of 510 eV and end at 561, the one k-point (¼, ¼, ¼) and 0.01 eV of Gaussian smearing. The meta-GGA r²SCAN and the screened hybrid HSE06 each relaxed all the atoms, at a fixed lattice. The learned potential PET-MAD proposed the forms. Each defect is in its lowest held charge, and a group such as OH is whole unless a note says otherwise. A layer's band edges are calculated apart, in the same functional on a k-mesh, and lined up by the potential at its inner atoms. They are the bulk material's, and lack a thin layer's confinement, though a monolayer's are those of the lone sheet. A crystal's have r²SCAN's shift from spin–orbit coupling, which nothing else has, and a glass's lie in the tails of its bands. Against 10 measured activation energies of H₂'s reaction with dangling bonds and of the H's loss, with zero-point terms, HSE06 was 0.35 eV off on average (16% of their size). That missed our marks, but beat predicting no change between like cases. The others' mean misses were: HISS 0.36 eV (17%), r²SCAN 0.39 eV (18%). At the Si and Ge of a channel, its barriers counted from H₂ in the gas were on average 0.33 eV too low (21%), and its energies to free an H atom 0.48 eV too high (18%). Some of the measured barriers count from H₂ dissolved in the oxide, which could move that first error by 0.1 eV (6%) either way. Those are all in Si, SiGe, SiC or SiO₂, and no other material's, passivant's or step's energy was checked. r²SCAN's anharmonic X–H stretches were on average 2.6% from 12 measured ones, some of them on free surfaces. That failed our check, as it did no better between like cases than predicting no change. Against 10 measured levels of dangling bonds at Si and SiC under SiO₂, HSE06 was 0.58 eV off on average (28% of the gap). That failed our check, as it did no better between like cases than predicting no change. On Si its +1/0 levels were on average 0.31 eV too low (28%), and its 0/−1 levels 0.13 eV too high (12%). On SiC those of a C adatom over a second-layer C, which may not be the measured centre, were 2.01 eV too high (62%). On the hollow site, which was tried afterwards, its +1/0 level was 0.43 eV too low (13%), and its 0/−1 level 0.92 eV too high (28%). Against 46 measured levels of main-group defects in bulk crystals, placed in the middle of such stacks' channels, HSE06 gave a value for 43, and was 0.13 eV off on average (7% of the gap). That missed our marks, but beat predicting no change between like cases. Against 24 measured levels of transition metals placed likewise, HSE06 was 0.18 eV off on average (13% of the gap). That passed our check. Against 9 measured levels in insulators, which are less surely assigned, HSE06 gave a value for 7, and was 0.54 eV off on average (8% of the insulator's calculated gap), mostly too low. That missed our marks, but beat predicting no change between like cases. Against 36 measured valence offsets at insulators, HSE06 was 0.73 eV off on average (36% of their size), mostly too low. That missed our marks, but beat predicting no change between like cases. HSE06's isotropic hyperfine couplings were a median of 22% from 9 measured ones. That missed our marks, but beat predicting no change between like cases. For Si₃N₄ on the polar faces of Al₀.₂₅Ga₀.₇₅N, the HSE06 barrier for holes from Al₀.₂₅Ga₀.₇₅N into amorphous Si₃N₄, at its (0001) face, is 0.83 eV (19% of the latter layer's calculated gap) under one laboratory's measurement. For Si₃N₄ on the polar faces of Al₀.₂₅Ga₀.₇₅N, the HSE06 barrier for electrons from Al₀.₂₅Ga₀.₇₅N into amorphous Si₃N₄, at its (0001) face, is 0.70 eV (94%) over one laboratory's measurement. At the nitride's K centre (a dangling bond on Si with three N behind it), HSE06 had the neutral's spin on that Si, as measured, at 6 of 6 sites, and the measured negative U at 2 of 6 sites (with no value at 1). The mean of its two levels was 1.22 eV too low (27% of the gap). This is no independent check. "}], "members": [{"member": "0%: a vacancy of N, with GaN", "note": "At mid-gap HSE06 has the charge +1 when bare, and +2 with the passivant.", "HSE06": 5.01, "HISS": 5.29, "r²SCAN": 5.16}, {"member": "25%: a vacancy of N, with Al₀.₂₅Ga₀.₇₅N", "note": "At mid-gap HSE06 has the charge +1 when bare, and +2 with the passivant.", "HSE06": 4.93, "HISS": 5.2, "r²SCAN": 5.05}], "agreement": {"margin": 0.05, "all methods": {"on_each_member's_sign": {"agree": 2, "disagree": 0}, "on_each_pair's_order": {"agree": 1, "disagree": 0}}, "HISS against HSE06": {"on_each_member's_sign": {"agree": 2, "disagree": 0}, "on_each_pair's_order": {"agree": 1, "disagree": 0}, "mean_difference": 0.275, "mean_absolute_difference_as_percent_of_the_mean_size": 5.5, "mean_absolute_difference_in_changes_between_members_as_percent_of_their_mean_size": 12.5}, "r²SCAN against HSE06": {"on_each_member's_sign": {"agree": 2, "disagree": 0}, "on_each_pair's_order": {"agree": 1, "disagree": 0}, "mean_difference": 0.135, "mean_absolute_difference_as_percent_of_the_mean_size": 2.7, "mean_absolute_difference_in_changes_between_members_as_percent_of_their_mean_size": 37.5}}}, {"quantity": "the energy that passivation takes up, in eV, with atoms exchanged with their elements and the Fermi level at mid-gap in the material that each member names", "methods_and_checks": [{"for": ["0%: a vacancy of N, with GaN"], "about": "Plane-wave PAW DFT, with waves that fade out about a cutoff of 510 eV and end at 561, the one k-point (¼, ¼, ¼) and 0.01 eV of Gaussian smearing. The meta-GGA r²SCAN and the screened hybrid HSE06 each relaxed all the atoms, at a fixed lattice. The learned potential PET-MAD proposed the forms. Each defect is in its lowest held charge, and a group such as OH is whole unless a note says otherwise. A layer's band edges are calculated apart, in the same functional on a k-mesh, and lined up by the potential at its inner atoms. They are the bulk material's, and lack a thin layer's confinement, though a monolayer's are those of the lone sheet. A crystal's have r²SCAN's shift from spin–orbit coupling, which nothing else has, and a glass's lie in the tails of its bands. Against 10 measured activation energies of H₂'s reaction with dangling bonds and of the H's loss, with zero-point terms, HSE06 was 0.35 eV off on average (16% of their size). That missed our marks, but beat predicting no change between like cases. The others' mean misses were: HISS 0.36 eV (17%), r²SCAN 0.39 eV (18%). At the Si and Ge of a channel, its barriers counted from H₂ in the gas were on average 0.33 eV too low (21%), and its energies to free an H atom 0.48 eV too high (18%). Some of the measured barriers count from H₂ dissolved in the oxide, which could move that first error by 0.1 eV (6%) either way. Those are all in Si, SiGe, SiC or SiO₂, and no other material's, passivant's or step's energy was checked. r²SCAN's anharmonic X–H stretches were on average 2.6% from 12 measured ones, some of them on free surfaces. That failed our check, as it did no better between like cases than predicting no change. Against 10 measured levels of dangling bonds at Si and SiC under SiO₂, HSE06 was 0.58 eV off on average (28% of the gap). That failed our check, as it did no better between like cases than predicting no change. On Si its +1/0 levels were on average 0.31 eV too low (28%), and its 0/−1 levels 0.13 eV too high (12%). On SiC those of a C adatom over a second-layer C, which may not be the measured centre, were 2.01 eV too high (62%). On the hollow site, which was tried afterwards, its +1/0 level was 0.43 eV too low (13%), and its 0/−1 level 0.92 eV too high (28%). Against 46 measured levels of main-group defects in bulk crystals, placed in the middle of such stacks' channels, HSE06 gave a value for 43, and was 0.13 eV off on average (7% of the gap). That missed our marks, but beat predicting no change between like cases. Against 24 measured levels of transition metals placed likewise, HSE06 was 0.18 eV off on average (13% of the gap). That passed our check. Against 9 measured levels in insulators, which are less surely assigned, HSE06 gave a value for 7, and was 0.54 eV off on average (8% of the insulator's calculated gap), mostly too low. That missed our marks, but beat predicting no change between like cases. Against 36 measured valence offsets at insulators, HSE06 was 0.73 eV off on average (36% of their size), mostly too low. That missed our marks, but beat predicting no change between like cases. HSE06's isotropic hyperfine couplings were a median of 22% from 9 measured ones. That missed our marks, but beat predicting no change between like cases. For Si₃N₄ on the polar faces of GaN, the HSE06 barrier for holes from amorphous Si₃N₄ into GaN, at its (0001) face, is 0.10 eV (23%) over the median of 4 laboratories' measurements, which span 1.6 eV. For Si₃N₄ on the polar faces of GaN, the HSE06 barrier for holes from GaN into amorphous Si₃N₄, at its (000-1) face, is 0.51 eV (11% of the latter layer's calculated gap) under the median of 2 laboratories' measurements. At the nitride's K centre (a dangling bond on Si with three N behind it), HSE06 had the neutral's spin on that Si, as measured, at 6 of 6 sites, and the measured negative U at 2 of 6 sites (with no value at 1). The mean of its two levels was 1.22 eV too low (27% of the gap). This is no independent check. "}, {"for": ["25%: a vacancy of N, with Al₀.₂₅Ga₀.₇₅N"], "about": "Plane-wave PAW DFT, with waves that fade out about a cutoff of 510 eV and end at 561, the one k-point (¼, ¼, ¼) and 0.01 eV of Gaussian smearing. The meta-GGA r²SCAN and the screened hybrid HSE06 each relaxed all the atoms, at a fixed lattice. The learned potential PET-MAD proposed the forms. Each defect is in its lowest held charge, and a group such as OH is whole unless a note says otherwise. A layer's band edges are calculated apart, in the same functional on a k-mesh, and lined up by the potential at its inner atoms. They are the bulk material's, and lack a thin layer's confinement, though a monolayer's are those of the lone sheet. A crystal's have r²SCAN's shift from spin–orbit coupling, which nothing else has, and a glass's lie in the tails of its bands. Against 10 measured activation energies of H₂'s reaction with dangling bonds and of the H's loss, with zero-point terms, HSE06 was 0.35 eV off on average (16% of their size). That missed our marks, but beat predicting no change between like cases. The others' mean misses were: HISS 0.36 eV (17%), r²SCAN 0.39 eV (18%). At the Si and Ge of a channel, its barriers counted from H₂ in the gas were on average 0.33 eV too low (21%), and its energies to free an H atom 0.48 eV too high (18%). Some of the measured barriers count from H₂ dissolved in the oxide, which could move that first error by 0.1 eV (6%) either way. Those are all in Si, SiGe, SiC or SiO₂, and no other material's, passivant's or step's energy was checked. r²SCAN's anharmonic X–H stretches were on average 2.6% from 12 measured ones, some of them on free surfaces. That failed our check, as it did no better between like cases than predicting no change. Against 10 measured levels of dangling bonds at Si and SiC under SiO₂, HSE06 was 0.58 eV off on average (28% of the gap). That failed our check, as it did no better between like cases than predicting no change. On Si its +1/0 levels were on average 0.31 eV too low (28%), and its 0/−1 levels 0.13 eV too high (12%). On SiC those of a C adatom over a second-layer C, which may not be the measured centre, were 2.01 eV too high (62%). On the hollow site, which was tried afterwards, its +1/0 level was 0.43 eV too low (13%), and its 0/−1 level 0.92 eV too high (28%). Against 46 measured levels of main-group defects in bulk crystals, placed in the middle of such stacks' channels, HSE06 gave a value for 43, and was 0.13 eV off on average (7% of the gap). That missed our marks, but beat predicting no change between like cases. Against 24 measured levels of transition metals placed likewise, HSE06 was 0.18 eV off on average (13% of the gap). That passed our check. Against 9 measured levels in insulators, which are less surely assigned, HSE06 gave a value for 7, and was 0.54 eV off on average (8% of the insulator's calculated gap), mostly too low. That missed our marks, but beat predicting no change between like cases. Against 36 measured valence offsets at insulators, HSE06 was 0.73 eV off on average (36% of their size), mostly too low. That missed our marks, but beat predicting no change between like cases. HSE06's isotropic hyperfine couplings were a median of 22% from 9 measured ones. That missed our marks, but beat predicting no change between like cases. For Si₃N₄ on the polar faces of Al₀.₂₅Ga₀.₇₅N, the HSE06 barrier for holes from Al₀.₂₅Ga₀.₇₅N into amorphous Si₃N₄, at its (0001) face, is 0.83 eV (19% of the latter layer's calculated gap) under one laboratory's measurement. For Si₃N₄ on the polar faces of Al₀.₂₅Ga₀.₇₅N, the HSE06 barrier for electrons from Al₀.₂₅Ga₀.₇₅N into amorphous Si₃N₄, at its (0001) face, is 0.70 eV (94%) over one laboratory's measurement. At the nitride's K centre (a dangling bond on Si with three N behind it), HSE06 had the neutral's spin on that Si, as measured, at 6 of 6 sites, and the measured negative U at 2 of 6 sites (with no value at 1). The mean of its two levels was 1.22 eV too low (27% of the gap). This is no independent check. "}], "members": [{"member": "0%: a vacancy of N, with GaN", "note": "At mid-gap HSE06 has the charge +1 when bare, and +2 with the passivant.", "HSE06": -4.23, "HISS": -4.64, "r²SCAN": -4.3}, {"member": "25%: a vacancy of N, with Al₀.₂₅Ga₀.₇₅N", "note": "At mid-gap HSE06 has the charge +1 when bare, and +2 with the passivant.", "HSE06": -4.15, "HISS": -4.55, "r²SCAN": -4.2}], "agreement": {"margin": 0.05, "all methods": {"on_each_member's_sign": {"agree": 2, "disagree": 0}, "on_each_pair's_order": {"agree": 1, "disagree": 0}}, "HISS against HSE06": {"on_each_member's_sign": {"agree": 2, "disagree": 0}, "on_each_pair's_order": {"agree": 1, "disagree": 0}, "mean_difference": -0.405, "mean_absolute_difference_as_percent_of_the_mean_size": 9.7, "mean_absolute_difference_in_changes_between_members_as_percent_of_their_mean_size": 12.5}, "r²SCAN against HSE06": {"on_each_member's_sign": {"agree": 2, "disagree": 0}, "on_each_pair's_order": {"agree": 1, "disagree": 0}, "mean_difference": -0.06, "mean_absolute_difference_as_percent_of_the_mean_size": 1.4, "mean_absolute_difference_in_changes_between_members_as_percent_of_their_mean_size": 25.0}}}, {"quantity": "the level +2/+1 with the passivant, in eV over the valence edge of the material that each member names", "methods_and_checks": [{"for": ["0%: a vacancy of N, with GaN"], "about": "Plane-wave PAW DFT, with waves that fade out about a cutoff of 510 eV and end at 561, the one k-point (¼, ¼, ¼) and 0.01 eV of Gaussian smearing. The meta-GGA r²SCAN and the screened hybrid HSE06 each relaxed all the atoms, at a fixed lattice. The learned potential PET-MAD proposed the forms. Each defect is in its lowest held charge, and a group such as OH is whole unless a note says otherwise. A layer's band edges are calculated apart, in the same functional on a k-mesh, and lined up by the potential at its inner atoms. They are the bulk material's, and lack a thin layer's confinement, though a monolayer's are those of the lone sheet. A crystal's have r²SCAN's shift from spin–orbit coupling, which nothing else has, and a glass's lie in the tails of its bands. Against 10 measured activation energies of H₂'s reaction with dangling bonds and of the H's loss, with zero-point terms, HSE06 was 0.35 eV off on average (16% of their size). That missed our marks, but beat predicting no change between like cases. The others' mean misses were: HISS 0.36 eV (17%), r²SCAN 0.39 eV (18%). At the Si and Ge of a channel, its barriers counted from H₂ in the gas were on average 0.33 eV too low (21%), and its energies to free an H atom 0.48 eV too high (18%). Some of the measured barriers count from H₂ dissolved in the oxide, which could move that first error by 0.1 eV (6%) either way. Those are all in Si, SiGe, SiC or SiO₂, and no other material's, passivant's or step's energy was checked. r²SCAN's anharmonic X–H stretches were on average 2.6% from 12 measured ones, some of them on free surfaces. That failed our check, as it did no better between like cases than predicting no change. Against 10 measured levels of dangling bonds at Si and SiC under SiO₂, HSE06 was 0.58 eV off on average (28% of the gap). That failed our check, as it did no better between like cases than predicting no change. On Si its +1/0 levels were on average 0.31 eV too low (28%), and its 0/−1 levels 0.13 eV too high (12%). On SiC those of a C adatom over a second-layer C, which may not be the measured centre, were 2.01 eV too high (62%). On the hollow site, which was tried afterwards, its +1/0 level was 0.43 eV too low (13%), and its 0/−1 level 0.92 eV too high (28%). Against 46 measured levels of main-group defects in bulk crystals, placed in the middle of such stacks' channels, HSE06 gave a value for 43, and was 0.13 eV off on average (7% of the gap). That missed our marks, but beat predicting no change between like cases. Against 24 measured levels of transition metals placed likewise, HSE06 was 0.18 eV off on average (13% of the gap). That passed our check. Against 9 measured levels in insulators, which are less surely assigned, HSE06 gave a value for 7, and was 0.54 eV off on average (8% of the insulator's calculated gap), mostly too low. That missed our marks, but beat predicting no change between like cases. Against 36 measured valence offsets at insulators, HSE06 was 0.73 eV off on average (36% of their size), mostly too low. That missed our marks, but beat predicting no change between like cases. HSE06's isotropic hyperfine couplings were a median of 22% from 9 measured ones. That missed our marks, but beat predicting no change between like cases. For Si₃N₄ on the polar faces of GaN, the HSE06 barrier for holes from amorphous Si₃N₄ into GaN, at its (0001) face, is 0.10 eV (23%) over the median of 4 laboratories' measurements, which span 1.6 eV. For Si₃N₄ on the polar faces of GaN, the HSE06 barrier for holes from GaN into amorphous Si₃N₄, at its (000-1) face, is 0.51 eV (11% of the latter layer's calculated gap) under the median of 2 laboratories' measurements. At the nitride's K centre (a dangling bond on Si with three N behind it), HSE06 had the neutral's spin on that Si, as measured, at 6 of 6 sites, and the measured negative U at 2 of 6 sites (with no value at 1). The mean of its two levels was 1.22 eV too low (27% of the gap). This is no independent check. "}, {"for": ["25%: a vacancy of N, with Al₀.₂₅Ga₀.₇₅N"], "about": "Plane-wave PAW DFT, with waves that fade out about a cutoff of 510 eV and end at 561, the one k-point (¼, ¼, ¼) and 0.01 eV of Gaussian smearing. The meta-GGA r²SCAN and the screened hybrid HSE06 each relaxed all the atoms, at a fixed lattice. The learned potential PET-MAD proposed the forms. Each defect is in its lowest held charge, and a group such as OH is whole unless a note says otherwise. A layer's band edges are calculated apart, in the same functional on a k-mesh, and lined up by the potential at its inner atoms. They are the bulk material's, and lack a thin layer's confinement, though a monolayer's are those of the lone sheet. A crystal's have r²SCAN's shift from spin–orbit coupling, which nothing else has, and a glass's lie in the tails of its bands. Against 10 measured activation energies of H₂'s reaction with dangling bonds and of the H's loss, with zero-point terms, HSE06 was 0.35 eV off on average (16% of their size). That missed our marks, but beat predicting no change between like cases. The others' mean misses were: HISS 0.36 eV (17%), r²SCAN 0.39 eV (18%). At the Si and Ge of a channel, its barriers counted from H₂ in the gas were on average 0.33 eV too low (21%), and its energies to free an H atom 0.48 eV too high (18%). Some of the measured barriers count from H₂ dissolved in the oxide, which could move that first error by 0.1 eV (6%) either way. Those are all in Si, SiGe, SiC or SiO₂, and no other material's, passivant's or step's energy was checked. r²SCAN's anharmonic X–H stretches were on average 2.6% from 12 measured ones, some of them on free surfaces. That failed our check, as it did no better between like cases than predicting no change. Against 10 measured levels of dangling bonds at Si and SiC under SiO₂, HSE06 was 0.58 eV off on average (28% of the gap). That failed our check, as it did no better between like cases than predicting no change. On Si its +1/0 levels were on average 0.31 eV too low (28%), and its 0/−1 levels 0.13 eV too high (12%). On SiC those of a C adatom over a second-layer C, which may not be the measured centre, were 2.01 eV too high (62%). On the hollow site, which was tried afterwards, its +1/0 level was 0.43 eV too low (13%), and its 0/−1 level 0.92 eV too high (28%). Against 46 measured levels of main-group defects in bulk crystals, placed in the middle of such stacks' channels, HSE06 gave a value for 43, and was 0.13 eV off on average (7% of the gap). That missed our marks, but beat predicting no change between like cases. Against 24 measured levels of transition metals placed likewise, HSE06 was 0.18 eV off on average (13% of the gap). That passed our check. Against 9 measured levels in insulators, which are less surely assigned, HSE06 gave a value for 7, and was 0.54 eV off on average (8% of the insulator's calculated gap), mostly too low. That missed our marks, but beat predicting no change between like cases. Against 36 measured valence offsets at insulators, HSE06 was 0.73 eV off on average (36% of their size), mostly too low. That missed our marks, but beat predicting no change between like cases. HSE06's isotropic hyperfine couplings were a median of 22% from 9 measured ones. That missed our marks, but beat predicting no change between like cases. For Si₃N₄ on the polar faces of Al₀.₂₅Ga₀.₇₅N, the HSE06 barrier for holes from Al₀.₂₅Ga₀.₇₅N into amorphous Si₃N₄, at its (0001) face, is 0.83 eV (19% of the latter layer's calculated gap) under one laboratory's measurement. For Si₃N₄ on the polar faces of Al₀.₂₅Ga₀.₇₅N, the HSE06 barrier for electrons from Al₀.₂₅Ga₀.₇₅N into amorphous Si₃N₄, at its (0001) face, is 0.70 eV (94%) over one laboratory's measurement. At the nitride's K centre (a dangling bond on Si with three N behind it), HSE06 had the neutral's spin on that Si, as measured, at 6 of 6 sites, and the measured negative U at 2 of 6 sites (with no value at 1). The mean of its two levels was 1.22 eV too low (27% of the gap). This is no independent check. "}], "members": [{"member": "0%: a vacancy of N, with GaN", "note": "In HSE06 these two charges are never the lowest together.", "HSE06": 2.67, "HISS": 3.14, "TASK": 2.42, "r²SCAN": 2.06}, {"member": "25%: a vacancy of N, with Al₀.₂₅Ga₀.₇₅N", "note": "In HSE06 these two charges are never the lowest together.", "HSE06": 2.86, "HISS": 3.34, "TASK": 2.62, "r²SCAN": 2.24}], "agreement": {"margin": 0.05, "HISS against HSE06": {"on_each_member's_sign": {"agree": 2, "disagree": 0}, "on_each_pair's_order": {"agree": 1, "disagree": 0}, "mean_difference": 0.475, "mean_absolute_difference_as_percent_of_the_mean_size": 17.2, "mean_absolute_difference_in_changes_between_members_as_percent_of_their_mean_size": 5.3}, "TASK against HSE06": {"on_each_member's_sign": {"agree": 2, "disagree": 0}, "on_each_pair's_order": {"agree": 1, "disagree": 0}, "mean_difference": -0.245, "mean_absolute_difference_as_percent_of_the_mean_size": 8.9, "mean_absolute_difference_in_changes_between_members_as_percent_of_their_mean_size": 5.3}, "r²SCAN against HSE06": {"on_each_member's_sign": {"agree": 2, "disagree": 0}, "on_each_pair's_order": {"agree": 1, "disagree": 0}, "mean_difference": -0.615, "mean_absolute_difference_as_percent_of_the_mean_size": 22.2, "mean_absolute_difference_in_changes_between_members_as_percent_of_their_mean_size": 5.3}}}, {"quantity": "the level +2/0 with the passivant, in eV over the valence edge of the material that each member names", "methods_and_checks": [{"for": ["0%: a vacancy of N, with GaN"], "about": "Plane-wave PAW DFT, with waves that fade out about a cutoff of 510 eV and end at 561, the one k-point (¼, ¼, ¼) and 0.01 eV of Gaussian smearing. The meta-GGA r²SCAN and the screened hybrid HSE06 each relaxed all the atoms, at a fixed lattice. The learned potential PET-MAD proposed the forms. Each defect is in its lowest held charge, and a group such as OH is whole unless a note says otherwise. A layer's band edges are calculated apart, in the same functional on a k-mesh, and lined up by the potential at its inner atoms. They are the bulk material's, and lack a thin layer's confinement, though a monolayer's are those of the lone sheet. A crystal's have r²SCAN's shift from spin–orbit coupling, which nothing else has, and a glass's lie in the tails of its bands. Against 10 measured activation energies of H₂'s reaction with dangling bonds and of the H's loss, with zero-point terms, HSE06 was 0.35 eV off on average (16% of their size). That missed our marks, but beat predicting no change between like cases. The others' mean misses were: HISS 0.36 eV (17%), r²SCAN 0.39 eV (18%). At the Si and Ge of a channel, its barriers counted from H₂ in the gas were on average 0.33 eV too low (21%), and its energies to free an H atom 0.48 eV too high (18%). Some of the measured barriers count from H₂ dissolved in the oxide, which could move that first error by 0.1 eV (6%) either way. Those are all in Si, SiGe, SiC or SiO₂, and no other material's, passivant's or step's energy was checked. r²SCAN's anharmonic X–H stretches were on average 2.6% from 12 measured ones, some of them on free surfaces. That failed our check, as it did no better between like cases than predicting no change. Against 10 measured levels of dangling bonds at Si and SiC under SiO₂, HSE06 was 0.58 eV off on average (28% of the gap). That failed our check, as it did no better between like cases than predicting no change. On Si its +1/0 levels were on average 0.31 eV too low (28%), and its 0/−1 levels 0.13 eV too high (12%). On SiC those of a C adatom over a second-layer C, which may not be the measured centre, were 2.01 eV too high (62%). On the hollow site, which was tried afterwards, its +1/0 level was 0.43 eV too low (13%), and its 0/−1 level 0.92 eV too high (28%). Against 46 measured levels of main-group defects in bulk crystals, placed in the middle of such stacks' channels, HSE06 gave a value for 43, and was 0.13 eV off on average (7% of the gap). That missed our marks, but beat predicting no change between like cases. Against 24 measured levels of transition metals placed likewise, HSE06 was 0.18 eV off on average (13% of the gap). That passed our check. Against 9 measured levels in insulators, which are less surely assigned, HSE06 gave a value for 7, and was 0.54 eV off on average (8% of the insulator's calculated gap), mostly too low. That missed our marks, but beat predicting no change between like cases. Against 36 measured valence offsets at insulators, HSE06 was 0.73 eV off on average (36% of their size), mostly too low. That missed our marks, but beat predicting no change between like cases. HSE06's isotropic hyperfine couplings were a median of 22% from 9 measured ones. That missed our marks, but beat predicting no change between like cases. For Si₃N₄ on the polar faces of GaN, the HSE06 barrier for holes from amorphous Si₃N₄ into GaN, at its (0001) face, is 0.10 eV (23%) over the median of 4 laboratories' measurements, which span 1.6 eV. For Si₃N₄ on the polar faces of GaN, the HSE06 barrier for holes from GaN into amorphous Si₃N₄, at its (000-1) face, is 0.51 eV (11% of the latter layer's calculated gap) under the median of 2 laboratories' measurements. At the nitride's K centre (a dangling bond on Si with three N behind it), HSE06 had the neutral's spin on that Si, as measured, at 6 of 6 sites, and the measured negative U at 2 of 6 sites (with no value at 1). The mean of its two levels was 1.22 eV too low (27% of the gap). This is no independent check. "}, {"for": ["25%: a vacancy of N, with Al₀.₂₅Ga₀.₇₅N"], "about": "Plane-wave PAW DFT, with waves that fade out about a cutoff of 510 eV and end at 561, the one k-point (¼, ¼, ¼) and 0.01 eV of Gaussian smearing. The meta-GGA r²SCAN and the screened hybrid HSE06 each relaxed all the atoms, at a fixed lattice. The learned potential PET-MAD proposed the forms. Each defect is in its lowest held charge, and a group such as OH is whole unless a note says otherwise. A layer's band edges are calculated apart, in the same functional on a k-mesh, and lined up by the potential at its inner atoms. They are the bulk material's, and lack a thin layer's confinement, though a monolayer's are those of the lone sheet. A crystal's have r²SCAN's shift from spin–orbit coupling, which nothing else has, and a glass's lie in the tails of its bands. Against 10 measured activation energies of H₂'s reaction with dangling bonds and of the H's loss, with zero-point terms, HSE06 was 0.35 eV off on average (16% of their size). That missed our marks, but beat predicting no change between like cases. The others' mean misses were: HISS 0.36 eV (17%), r²SCAN 0.39 eV (18%). At the Si and Ge of a channel, its barriers counted from H₂ in the gas were on average 0.33 eV too low (21%), and its energies to free an H atom 0.48 eV too high (18%). Some of the measured barriers count from H₂ dissolved in the oxide, which could move that first error by 0.1 eV (6%) either way. Those are all in Si, SiGe, SiC or SiO₂, and no other material's, passivant's or step's energy was checked. r²SCAN's anharmonic X–H stretches were on average 2.6% from 12 measured ones, some of them on free surfaces. That failed our check, as it did no better between like cases than predicting no change. Against 10 measured levels of dangling bonds at Si and SiC under SiO₂, HSE06 was 0.58 eV off on average (28% of the gap). That failed our check, as it did no better between like cases than predicting no change. On Si its +1/0 levels were on average 0.31 eV too low (28%), and its 0/−1 levels 0.13 eV too high (12%). On SiC those of a C adatom over a second-layer C, which may not be the measured centre, were 2.01 eV too high (62%). On the hollow site, which was tried afterwards, its +1/0 level was 0.43 eV too low (13%), and its 0/−1 level 0.92 eV too high (28%). Against 46 measured levels of main-group defects in bulk crystals, placed in the middle of such stacks' channels, HSE06 gave a value for 43, and was 0.13 eV off on average (7% of the gap). That missed our marks, but beat predicting no change between like cases. Against 24 measured levels of transition metals placed likewise, HSE06 was 0.18 eV off on average (13% of the gap). That passed our check. Against 9 measured levels in insulators, which are less surely assigned, HSE06 gave a value for 7, and was 0.54 eV off on average (8% of the insulator's calculated gap), mostly too low. That missed our marks, but beat predicting no change between like cases. Against 36 measured valence offsets at insulators, HSE06 was 0.73 eV off on average (36% of their size), mostly too low. That missed our marks, but beat predicting no change between like cases. HSE06's isotropic hyperfine couplings were a median of 22% from 9 measured ones. That missed our marks, but beat predicting no change between like cases. For Si₃N₄ on the polar faces of Al₀.₂₅Ga₀.₇₅N, the HSE06 barrier for holes from Al₀.₂₅Ga₀.₇₅N into amorphous Si₃N₄, at its (0001) face, is 0.83 eV (19% of the latter layer's calculated gap) under one laboratory's measurement. For Si₃N₄ on the polar faces of Al₀.₂₅Ga₀.₇₅N, the HSE06 barrier for electrons from Al₀.₂₅Ga₀.₇₅N into amorphous Si₃N₄, at its (0001) face, is 0.70 eV (94%) over one laboratory's measurement. At the nitride's K centre (a dangling bond on Si with three N behind it), HSE06 had the neutral's spin on that Si, as measured, at 6 of 6 sites, and the measured negative U at 2 of 6 sites (with no value at 1). The mean of its two levels was 1.22 eV too low (27% of the gap). This is no independent check. "}], "members": [{"member": "0%: a vacancy of N, with GaN", "HSE06": 2.53, "HISS": 3.0, "TASK": 2.24, "r²SCAN": 1.95}, {"member": "25%: a vacancy of N, with Al₀.₂₅Ga₀.₇₅N", "HSE06": 2.66, "HISS": 3.16, "TASK": 2.39, "r²SCAN": 2.07}], "agreement": {"margin": 0.05, "HISS against HSE06": {"on_each_member's_sign": {"agree": 2, "disagree": 0}, "on_each_pair's_order": {"agree": 1, "disagree": 0}, "mean_difference": 0.485, "mean_absolute_difference_as_percent_of_the_mean_size": 18.7, "mean_absolute_difference_in_changes_between_members_as_percent_of_their_mean_size": 23.1}, "TASK against HSE06": {"on_each_member's_sign": {"agree": 2, "disagree": 0}, "on_each_pair's_order": {"agree": 1, "disagree": 0}, "mean_difference": -0.28, "mean_absolute_difference_as_percent_of_the_mean_size": 10.8, "mean_absolute_difference_in_changes_between_members_as_percent_of_their_mean_size": 15.4}, "r²SCAN against HSE06": {"on_each_member's_sign": {"agree": 2, "disagree": 0}, "on_each_pair's_order": {"agree": 1, "disagree": 0}, "mean_difference": -0.585, "mean_absolute_difference_as_percent_of_the_mean_size": 22.5, "mean_absolute_difference_in_changes_between_members_as_percent_of_their_mean_size": 7.7}}}, {"quantity": "the level +1/0 with the passivant, in eV over the valence edge of the material that each member names", "methods_and_checks": [{"for": ["0%: a vacancy of N, with GaN"], "about": "Plane-wave PAW DFT, with waves that fade out about a cutoff of 510 eV and end at 561, the one k-point (¼, ¼, ¼) and 0.01 eV of Gaussian smearing. The meta-GGA r²SCAN and the screened hybrid HSE06 each relaxed all the atoms, at a fixed lattice. The learned potential PET-MAD proposed the forms. Each defect is in its lowest held charge, and a group such as OH is whole unless a note says otherwise. A layer's band edges are calculated apart, in the same functional on a k-mesh, and lined up by the potential at its inner atoms. They are the bulk material's, and lack a thin layer's confinement, though a monolayer's are those of the lone sheet. A crystal's have r²SCAN's shift from spin–orbit coupling, which nothing else has, and a glass's lie in the tails of its bands. Against 10 measured activation energies of H₂'s reaction with dangling bonds and of the H's loss, with zero-point terms, HSE06 was 0.35 eV off on average (16% of their size). That missed our marks, but beat predicting no change between like cases. The others' mean misses were: HISS 0.36 eV (17%), r²SCAN 0.39 eV (18%). At the Si and Ge of a channel, its barriers counted from H₂ in the gas were on average 0.33 eV too low (21%), and its energies to free an H atom 0.48 eV too high (18%). Some of the measured barriers count from H₂ dissolved in the oxide, which could move that first error by 0.1 eV (6%) either way. Those are all in Si, SiGe, SiC or SiO₂, and no other material's, passivant's or step's energy was checked. r²SCAN's anharmonic X–H stretches were on average 2.6% from 12 measured ones, some of them on free surfaces. That failed our check, as it did no better between like cases than predicting no change. Against 10 measured levels of dangling bonds at Si and SiC under SiO₂, HSE06 was 0.58 eV off on average (28% of the gap). That failed our check, as it did no better between like cases than predicting no change. On Si its +1/0 levels were on average 0.31 eV too low (28%), and its 0/−1 levels 0.13 eV too high (12%). On SiC those of a C adatom over a second-layer C, which may not be the measured centre, were 2.01 eV too high (62%). On the hollow site, which was tried afterwards, its +1/0 level was 0.43 eV too low (13%), and its 0/−1 level 0.92 eV too high (28%). Against 46 measured levels of main-group defects in bulk crystals, placed in the middle of such stacks' channels, HSE06 gave a value for 43, and was 0.13 eV off on average (7% of the gap). That missed our marks, but beat predicting no change between like cases. Against 24 measured levels of transition metals placed likewise, HSE06 was 0.18 eV off on average (13% of the gap). That passed our check. Against 9 measured levels in insulators, which are less surely assigned, HSE06 gave a value for 7, and was 0.54 eV off on average (8% of the insulator's calculated gap), mostly too low. That missed our marks, but beat predicting no change between like cases. Against 36 measured valence offsets at insulators, HSE06 was 0.73 eV off on average (36% of their size), mostly too low. That missed our marks, but beat predicting no change between like cases. HSE06's isotropic hyperfine couplings were a median of 22% from 9 measured ones. That missed our marks, but beat predicting no change between like cases. For Si₃N₄ on the polar faces of GaN, the HSE06 barrier for holes from amorphous Si₃N₄ into GaN, at its (0001) face, is 0.10 eV (23%) over the median of 4 laboratories' measurements, which span 1.6 eV. For Si₃N₄ on the polar faces of GaN, the HSE06 barrier for holes from GaN into amorphous Si₃N₄, at its (000-1) face, is 0.51 eV (11% of the latter layer's calculated gap) under the median of 2 laboratories' measurements. At the nitride's K centre (a dangling bond on Si with three N behind it), HSE06 had the neutral's spin on that Si, as measured, at 6 of 6 sites, and the measured negative U at 2 of 6 sites (with no value at 1). The mean of its two levels was 1.22 eV too low (27% of the gap). This is no independent check. "}, {"for": ["25%: a vacancy of N, with Al₀.₂₅Ga₀.₇₅N"], "about": "Plane-wave PAW DFT, with waves that fade out about a cutoff of 510 eV and end at 561, the one k-point (¼, ¼, ¼) and 0.01 eV of Gaussian smearing. The meta-GGA r²SCAN and the screened hybrid HSE06 each relaxed all the atoms, at a fixed lattice. The learned potential PET-MAD proposed the forms. Each defect is in its lowest held charge, and a group such as OH is whole unless a note says otherwise. A layer's band edges are calculated apart, in the same functional on a k-mesh, and lined up by the potential at its inner atoms. They are the bulk material's, and lack a thin layer's confinement, though a monolayer's are those of the lone sheet. A crystal's have r²SCAN's shift from spin–orbit coupling, which nothing else has, and a glass's lie in the tails of its bands. Against 10 measured activation energies of H₂'s reaction with dangling bonds and of the H's loss, with zero-point terms, HSE06 was 0.35 eV off on average (16% of their size). That missed our marks, but beat predicting no change between like cases. The others' mean misses were: HISS 0.36 eV (17%), r²SCAN 0.39 eV (18%). At the Si and Ge of a channel, its barriers counted from H₂ in the gas were on average 0.33 eV too low (21%), and its energies to free an H atom 0.48 eV too high (18%). Some of the measured barriers count from H₂ dissolved in the oxide, which could move that first error by 0.1 eV (6%) either way. Those are all in Si, SiGe, SiC or SiO₂, and no other material's, passivant's or step's energy was checked. r²SCAN's anharmonic X–H stretches were on average 2.6% from 12 measured ones, some of them on free surfaces. That failed our check, as it did no better between like cases than predicting no change. Against 10 measured levels of dangling bonds at Si and SiC under SiO₂, HSE06 was 0.58 eV off on average (28% of the gap). That failed our check, as it did no better between like cases than predicting no change. On Si its +1/0 levels were on average 0.31 eV too low (28%), and its 0/−1 levels 0.13 eV too high (12%). On SiC those of a C adatom over a second-layer C, which may not be the measured centre, were 2.01 eV too high (62%). On the hollow site, which was tried afterwards, its +1/0 level was 0.43 eV too low (13%), and its 0/−1 level 0.92 eV too high (28%). Against 46 measured levels of main-group defects in bulk crystals, placed in the middle of such stacks' channels, HSE06 gave a value for 43, and was 0.13 eV off on average (7% of the gap). That missed our marks, but beat predicting no change between like cases. Against 24 measured levels of transition metals placed likewise, HSE06 was 0.18 eV off on average (13% of the gap). That passed our check. Against 9 measured levels in insulators, which are less surely assigned, HSE06 gave a value for 7, and was 0.54 eV off on average (8% of the insulator's calculated gap), mostly too low. That missed our marks, but beat predicting no change between like cases. Against 36 measured valence offsets at insulators, HSE06 was 0.73 eV off on average (36% of their size), mostly too low. That missed our marks, but beat predicting no change between like cases. HSE06's isotropic hyperfine couplings were a median of 22% from 9 measured ones. That missed our marks, but beat predicting no change between like cases. For Si₃N₄ on the polar faces of Al₀.₂₅Ga₀.₇₅N, the HSE06 barrier for holes from Al₀.₂₅Ga₀.₇₅N into amorphous Si₃N₄, at its (0001) face, is 0.83 eV (19% of the latter layer's calculated gap) under one laboratory's measurement. For Si₃N₄ on the polar faces of Al₀.₂₅Ga₀.₇₅N, the HSE06 barrier for electrons from Al₀.₂₅Ga₀.₇₅N into amorphous Si₃N₄, at its (0001) face, is 0.70 eV (94%) over one laboratory's measurement. At the nitride's K centre (a dangling bond on Si with three N behind it), HSE06 had the neutral's spin on that Si, as measured, at 6 of 6 sites, and the measured negative U at 2 of 6 sites (with no value at 1). The mean of its two levels was 1.22 eV too low (27% of the gap). This is no independent check. "}], "members": [{"member": "0%: a vacancy of N, with GaN", "note": "In HSE06 these two charges are never the lowest together.", "HSE06": 2.39, "HISS": 2.86, "TASK": 2.06, "r²SCAN": 1.84}, {"member": "25%: a vacancy of N, with Al₀.₂₅Ga₀.₇₅N", "note": "In HSE06 these two charges are never the lowest together.", "HSE06": 2.47, "HISS": 2.98, "TASK": 2.15, "r²SCAN": 1.91}], "agreement": {"margin": 0.05, "HISS against HSE06": {"on_each_member's_sign": {"agree": 2, "disagree": 0}, "on_each_pair's_order": {"agree": 1, "disagree": 0}, "mean_difference": 0.49, "mean_absolute_difference_as_percent_of_the_mean_size": 20.2, "mean_absolute_difference_in_changes_between_members_as_percent_of_their_mean_size": 50.0}, "TASK against HSE06": {"on_each_member's_sign": {"agree": 2, "disagree": 0}, "on_each_pair's_order": {"agree": 1, "disagree": 0}, "mean_difference": -0.325, "mean_absolute_difference_as_percent_of_the_mean_size": 13.4, "mean_absolute_difference_in_changes_between_members_as_percent_of_their_mean_size": 12.5}, "r²SCAN against HSE06": {"on_each_member's_sign": {"agree": 2, "disagree": 0}, "on_each_pair's_order": {"agree": 1, "disagree": 0}, "mean_difference": -0.555, "mean_absolute_difference_as_percent_of_the_mean_size": 22.8, "mean_absolute_difference_in_changes_between_members_as_percent_of_their_mean_size": 12.5}}}]}